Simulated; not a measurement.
{"formula": "CrNpF6", "space_group": "R-3", "property": "refractive index and optical absorption", "method": {"name": "r²SCAN+U by independent particles, moved to HSE06's gap, without excitons, local fields, phonons or spin–orbit coupling", "program": "dft", "known_error": "We have no test on magnets, and in our tests on 54 other crystals with direct gaps over 1.2 eV, it missed the refractive index measured below the gap by 3% on average."}, "notes": ["Spin–orbit coupling, which is left out, splits a partly filled f shell, and may change the gap and this spectrum markedly.", "The onsets share the error of HSE06's gap. We have no test on such magnets, and in our tests on four magnetic dioxides of actinides HSE06 missed the measured gap by 0.3 eV on average.", "Coordinates of k are in the reciprocal axes of the conventional cell.", "The remaining notes are on the crystal's structure and ground state.", "A partly filled 5f shell has several states in r²SCAN, and a calculation can end in one that is up to 0.1 eV per atom above the lowest, with another gap and another ranking of the magnetic orders. An order of the 5f electrons can distort a crystal far more here than it really does: in our tests it strained a cubic one by 3.5%.", "The ground state's moments on neptunium are the spins alone, without the orbital moments that spin–orbit coupling brings. The real moments on neptunium, and their order, may be quite different, or they may vanish.", "r²SCAN puts the filled 5f levels of neptunium too high and the empty ones too low, so the real gap may be much wider than r²SCAN's, as it was by 1.5 to 2 eV in our tests of three dioxides.", "With spin–orbit coupling a gap in r²SCAN+U is usually too narrow, so it needn't be nearer the real one than the gap without.", "r²SCAN+U can choose the wrong magnetic order, or give one to a crystal that really has none."], "caution": "Some of these results are doubtful; see the notes after them.", "values": {"refractive_index_at_long_wavelengths": 1.69, "electronic_permittivity": 2.85, "refractive_index_at_589_nm": 1.85, "refractive_index_at_589_nm_by_polarisation": {"across c": 1.82, "along c": 1.93}, "birefringence_at_long_wavelengths": 0.075, "birefringence_at_589_nm": 0.114, "abbe_number": null, "onset_of_direct_absorption_at_1_per_μm_eV": 2.53, "onset_above_band_gap_eV": 0.01, "onset_of_direct_absorption_at_10_per_μm_eV": 2.6, "direct_absorption_at_589_nm_per_μm": 0, "efficiency_of_an_ideal_solar_cell_0.5_μm_thick_by_direct_absorption_percent": 11.1}, "structure": {"cell": {"a": 5.237, "c": 15.214}, "sites": [["Cr", "3a", 0, 0, 0], ["Np", "3b", 0, 0, 0.5], ["F", "18f", 0.002, 0.296, 0.0748]], "relaxed_in": "r²SCAN+U (U = 1 eV on Cr)", "starting_structure": "a calculated one from the Alexandria database"}, "ground_state": {"method": "r²SCAN+U", "program": "dft", "energy_above_hull_meV_per_atom": 87, "magnetic_order": "ferromagnetic", "kind_of_order_is_decided_in_this_method": false}, "notes_on_the_results": {"notes": ["Every transition is moved up by 1.44 eV, which makes the least direct gap 2.53 eV, as in HSE06. That is also its band gap, to within 0.02 eV.", "The transition across r²SCAN+U's least direct gap, at the zone-boundary point k = (0, 0.5, 1), is weak: its Kane energy 2|p|²/m is 0.08 eV, as a mean over polarisations (0.11 across c and 0.02 along c). No transition at that point up to 3.0 eV higher has a mean Kane energy of 1 eV. But absorption is strong just above that gap, so the transition across the least direct gap doesn't describe the edge.", "The polarisations' onsets lie close together: their spread, from where one reaches 1 per μm to where all do, is 0.04 eV.", "Up to 10 eV, the mean ε₂, smoothed by 0.1 eV, has 5 peaks, of which the lowest in energy and the most prominent are 3.9 at 2.8 eV, 1.4 at 5.9 eV, 1.5 at 8.7 eV and 3.9 at 9.6 eV.", "The mean index rises by 0.6068 from 656 to 486 nm, for an Abbe number of 1.4, which doesn't count, since the crystal absorbs at or near those wavelengths.", "Sunlight (AM1.5G) offers 5.9 mA/cm² above the band gap of 2.52 eV, of which a film 500 nm thick on a mirror, with no reflection at its front, absorbs 5.4. With only the radiative loss of a perfect absorber with that gap, a film's efficiency would be 11.1%. That is as uncertain as the absorption near the edge.", "The shift exceeds the gap that it corrects, so the strength of the absorption near the edge is uncertain. Where that absorption is strong, the index is uncertain too, even at long wavelengths. In a magnet one shift for all transitions is crude, and those within an ion's own shell, which colour many such crystals, are missing. With Np, spin–orbit coupling could lower the edge by anything from almost nothing to about 1.2 eV, and no value from this spectrum is corrected for that. If p, d or f levels of Np form a band edge, spin–orbit coupling mixes them, which can brighten a weak or forbidden transition, though not one that parity forbids. r²SCAN+U misplaces the f levels of Np, so the transitions from or to them are unreliable.", "The remaining notes are on the crystal's structure and ground state.", "The crystal's relaxation began in space group C2/m with 8 atoms in the primitive cell, and didn't keep that symmetry, though it ended within 0.03 Å of some that it had lacked."]}, "run_times": {"this_property": ["HSE06 single point with band energies, 2 runs (8 atoms, 60 k-points, bands at 8 k-points, spin-polarised): 2.6 to 3.5 min each on 16 vCPUs (Intel Xeon).", "PBEsol+U single point, 2 runs (8 atoms, 3×3×3 k-mesh, spin-polarised): 14 to 28 s each on 4 vCPUs (Intel Xeon).", "PBEsol+U search for the lowest filling of the orbitals (8 atoms, 3×3×3 k-mesh, spin-polarised, light settings): 49 s on 4 vCPUs (Intel Xeon).", "r²SCAN+U single point with independent-particle optics, 2 runs (8 atoms, 7×7×7 k-mesh, spin-polarised): 59 s (1 k-point for the optics, 29 empty bands) and 7.8 min (43 empty bands, k·p interpolation between the k-points) on 16 vCPUs (Intel Xeon).", "Together these used 4.1 vCPU-hours."]}}